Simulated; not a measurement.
{"formula": "Ti2V2Ru", "space_group": "I4/mmm", "property": "Bader charges", "method": {"name": "r²SCAN, with Bader's analysis of the density", "program": "our DFT code", "known_error": "In our tests on over 100 crystals, our DFT code's and VASP's mean charges of an element differed by 0.01 e in the median, and by about 0.3 e at most, in perchlorates, where our DFT code's match a calculation with all the electrons."}, "notes": ["A Bader charge is not an oxidation state: in a salt it's usually smaller, and in an alloy it also counts how the atoms share the space.", "Our own script averages the atoms' charges, and gives any maximum of the density on a bond between two like atoms of a non-metal or metalloid to those atoms.", "Electrons between the atoms, as in an electride, count as an atom's unless the density has a maximum there.", "The remaining notes are on the crystal's structure and ground state.", "r²SCAN can give a metal moments that are too large, or that the real one lacks, and can choose the wrong order.", "r²SCAN's large moments on V made several metals' volumes over 5% too large in our tests."], "caution": "The crystal's structure or ground state is in some doubt; see the notes after the results.", "structure": {"cell": {"a": 3.081, "c": 15.605}, "sites": [["Ti", "4e", 0, 0, 0.4026], ["V", "4e", 0, 0, 0.2027], ["Ru", "2a", 0, 0, 0]], "relaxed_in": "r²SCAN", "starting_structure": "a calculated one from the Alexandria database"}, "values": {"mean_charges_e": {"Ti": 1.14, "V": -0.27, "Ru": -1.74}, "mean_basin_volumes_Å3": {"Ti": 10.6, "V": 15.8, "Ru": 21.3}}, "ground_state": {"method": "r²SCAN", "program": "our DFT code", "energy_above_hull_meV_per_atom": 0, "magnetic_order": "antiferromagnetic"}, "notes_on_the_results": {"notes": ["The remaining notes are on the crystal's structure and ground state.", "In its magnetic order, a distortion strains the crystal by up to 0.8%, which is averaged out in the structure that is given."]}, "run_times": {"this_property": ["Our DFT code, r²SCAN single point with Bader charges (10 atoms, 800 k-points, spin-polarised): 35 s on 16 vCPUs (AMD EPYC)."]}}